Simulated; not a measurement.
{"formula": "LaBiSb", "space_group": "Cmcm", "property": "Bader charges", "method": {"name": "r²SCAN+rVV10, with Bader's analysis of the density", "program": "our DFT code", "known_error": "In our tests on over 100 crystals, our DFT code's and VASP's mean charges of an element differed by 0.01 e in the median, and by about 0.3 e at most, in perchlorates, where our DFT code's match a calculation with all the electrons."}, "notes": ["A Bader charge is not an oxidation state: in a salt it's usually smaller, and in an alloy it also counts how the atoms share the space.", "Our own script averages the atoms' charges, and gives any maximum of the density on a bond between two like atoms of a non-metal or metalloid to those atoms.", "Electrons between the atoms, as in an electride, count as an atom's unless the density has a maximum there.", "The values leave out spin–orbit coupling."], "caution": "The crystal's structure or ground state is in some doubt; see the notes after the results.", "structure": {"cell": {"a": 4.628, "b": 17.494, "c": 4.543}, "sites": [["La", "4c", 0, 0.1092, 0.25], ["Bi", "4c", 0, 0.4328, 0.25], ["Sb", "4c", 0, 0.7499, 0.25]], "relaxed_in": "r²SCAN+rVV10", "starting_structure": "a calculated one from the Alexandria database"}, "values": {"mean_charges_e": {"La": 1.43, "Bi": -0.78, "Sb": -0.64}, "mean_basin_volumes_Å3": {"La": 23.8, "Bi": 36.1, "Sb": 32.0}}, "ground_state": {"method": "r²SCAN+rVV10", "program": "our DFT code", "energy_above_hull_meV_per_atom": 88, "magnetic_order": "none"}, "notes_on_the_results": {"notes": ["The remaining notes are on the crystal's structure and ground state.", "Another structure of this formula, one from Alexandria in space group Cmcm too but with its atoms arranged differently, lies 27 meV per atom below the crystal."]}, "run_times": {"this_property": ["Our DFT code, r²SCAN+rVV10 single point with Bader charges (6 atoms, 512 k-points): 46 s on 4 vCPUs (Intel Xeon)."]}}